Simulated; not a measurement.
{"formula": "IrSe2F", "space_group": "C2/m", "property": "lattice thermal conductivity", "of": {"temperature_K": 300}, "method": {"name": "the phonons' Boltzmann equation with three-phonon, four-phonon and isotope scattering, and wave-like tunnelling between branches, on forces from r²SCAN", "program": "The DFT code, phono3py 4.13 and FourPhonon 1.3, with our own scripts for the force constants", "known_error": "In our test of r²SCAN near 300 K on 44 crystals that are bonded in three dimensions, it lay typically 13% above single crystals' measured values and 50% above polycrystals', and one in ten was off by a factor of 2."}, "notes": ["The conductivity is a mean over directions, for the perfect lattice as it is at 0 K, whether or not that survives to this temperature.", "The force constants were fitted to the forces in 178 randomly displaced supercells, with Born charges found by perturbation theory with r²SCAN.", "The strongest bonds set the cubic forces' share, which says little of a loosely held atom.", "The carriers' medians are weighted by the heat that each mode carries, and that of the free path needn't be the product of the other two. These medians follow whichever modes still carry the heat, so more scattering can raise them.", "Branches are counted from the lowest at each wavevector.", "The phonons' mesh has 1,170 wavevectors, and a listed mode's share of the heat is that of all its equivalent wavevectors together. The modes nearest Γ also stand for the longer waves that the mesh misses, so their shares, and those of the lowest frequencies, depend on the mesh.", "The grains' walls are taken to scatter every phonon. The values by axis within one grain include tunnelling.", "The crystal is taken as perfectly ordered, and any mixing of its elements on one kind of site, as in a solid solution, would usually lower the conductivity, and greatly if their masses differ widely.", "Wavevectors q are in the reciprocal axes of the conventional cell. After ≡ comes the shortest equivalent one.", "The values leave out spin–orbit coupling."], "caution": "The crystal's structure or ground state is in some doubt; see the notes after the results.", "structure": {"cell": {"a": 6.449, "b": 10.098, "c": 4.635, "beta": 95.23}, "sites": [["Ir", "4g", 0, 0.1685, 0], ["Se", "8j", 0.1952, 0.328, 0.291], ["F", "4i", 0.1374, 0, 0.2235]], "relaxed_in": "r²SCAN", "starting_structure": "a calculated one from the Alexandria database"}, "values": {"conductivity_W_per_m_K": 15, "conductivity_by_axis_W_per_m_K": {"a": 20, "b": 10, "c": 16}, "isotopically_pure_conductivity_W_per_m_K": 16, "conductivity_in_100_nm_grains_W_per_m_K": 8.1, "conductivity_by_axis_within_one_100_nm_grain_W_per_m_K": {"a": 11, "b": 5.2, "c": 8.7}, "frequency_below_which_heat_is_carried_in_100_nm_grains_cm-1": {"50%": 71, "90%": 136}, "percent_of_heat_by_the_lowest_three_branches_in_100_nm_grains": 69, "lattice_thermal_diffusivity_mm2_per_s": 7.5, "isochoric_heat_capacity_MJ_per_m3_K": 2.01, "heat_carriers": {"median_free_path_nm": 78, "median_speed_km_per_s": 2.2, "median_lifetime_ps": 32, "percent_of_heat_capacity_that_carries_half_the_heat": 2.4}, "frequency_below_which_heat_is_carried_cm-1": {"50%": 55, "90%": 121}, "percent_of_heat_by_frequency_cm-1": {"0 to 20": 9, "20 to 40": 25, "40 to 60": 22, "60 to 80": 19, "80 to 100": 9, "100 to 120": 6, "120 to 140": 5, "over 140": 5}, "percent_of_heat_by_branch": {"1": 26, "2": 28, "3": 26, "4": 5, "5": 2, "6": 4, "7 to 24": 8}, "modes_that_carry_the_most_heat": [{"branch": 3, "at": "q = (1/9, 0, 0)", "equivalent_wavevectors": 2, "frequency_cm-1": 24, "speed_km_per_s": 4.2, "lifetime_ps": 150, "percent_of_heat": 1.4}, {"branch": 3, "at": "q = (0, 1/5, 0)", "equivalent_wavevectors": 2, "frequency_cm-1": 26, "speed_km_per_s": 3.9, "lifetime_ps": 140, "percent_of_heat": 1.4}, {"branch": 1, "at": "q = (0, 1/5, 1/13)", "equivalent_wavevectors": 4, "frequency_cm-1": 19, "speed_km_per_s": 3.1, "lifetime_ps": 130, "percent_of_heat": 1.3}, {"branch": 3, "at": "q = (1/9, 1/5, 0)", "equivalent_wavevectors": 4, "frequency_cm-1": 32, "speed_km_per_s": 3.5, "lifetime_ps": 100, "percent_of_heat": 1.3}, {"branch": 3, "at": "q = (0, 0, 1/13)", "equivalent_wavevectors": 2, "frequency_cm-1": 23, "speed_km_per_s": 4.2, "lifetime_ps": 130, "percent_of_heat": 1.2}, {"branch": 1, "at": "q = (1/9, 0, 0)", "equivalent_wavevectors": 2, "frequency_cm-1": 10, "speed_km_per_s": 2.0, "lifetime_ps": 510, "percent_of_heat": 1.1}, {"branch": 1, "at": "q = (1/9, 1/5, 0)", "equivalent_wavevectors": 4, "frequency_cm-1": 19, "speed_km_per_s": 2.3, "lifetime_ps": 200, "percent_of_heat": 1.1}, {"branch": 3, "at": "q = (0, 1/5, 1/13)", "equivalent_wavevectors": 4, "frequency_cm-1": 33, "speed_km_per_s": 3.8, "lifetime_ps": 69, "percent_of_heat": 1.0}], "heat_capacity_weighted_anharmonic_linewidth_percent_of_frequency": 0.73, "cubic_forces_at_classical_thermal_displacements_percent_of_harmonic": 15, "four_phonon_percent_of_heat_carrying_phonons_scattering": 4, "tunnelling_percent_of_conductivity": 0}, "ground_state": {"method": "r²SCAN", "program": "dft", "energy_above_hull_meV_per_atom": 34, "magnetic_order": "none"}, "notes_on_the_results": {"notes": ["The conductivity would be 5% higher without four-phonon scattering, and 1% lower in the relaxation-time approximation.", "Our own correction for the longest sound waves, which phono3py's mesh samples poorly, gives 8% of the conductivity.", "By the fitted force constants, the lowest optical mode at Γ is 108 cm⁻¹, with 82% of its kinetic energy on Se and 12% on F; and the lowest mode of the waves that double the cell, at the zone-boundary point q = (1, 0, 0) ≡ (0, 1, 0), is 30 cm⁻¹, moving the atoms mostly along a, with 56% of its kinetic energy on Se and 44% on Ir. Under 40 cm⁻¹ the fit can be off by tens of cm⁻¹, and can hide a weak instability. A mode can be low because its atoms are heavy, so these shares needn't show which atom is held most loosely.", "A separate calculation of its harmonic spectrum, by frozen waves, found no imaginary mode at its own wavevectors.", "The remaining notes are on the crystal's structure and ground state.", "In r²SCAN, a gap as narrow as this crystal's is often half the real one, or less."]}, "run_times": {"this_property": ["Drawing of randomly displaced supercells: 1 s on 4 vCPUs (AMD EPYC).", "r²SCAN single point, 182 runs: from 12 s (24 atoms, 32 k-points) to 97 s (40 atoms, 72 k-points) on 16 vCPUs, summing to 74 min.", "r²SCAN DFPT permittivity and Born charges with their ground state (8 atoms, 160 k-points, further k-points of its own for the field's response): 71 s on 16 vCPUs (AMD EPYC).", "phono3py and FourPhonon, phonon Boltzmann transport with three-phonon scattering and randomly sampled four-phonon processes, after a fit of force constants to given forces (8 atoms, 1,170 three-phonon q-points): 5.5 min on 16 vCPUs (AMD EPYC).", "Together these used 22 vCPU-hours."]}}